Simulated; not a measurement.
{"formula": "W2MoTe4Se2", "space_group": "P-6m2", "property": "a calculation that gave no result", "of": {"calculation": "an absorption spectrum with spin–orbit coupling", "settings": {"gap": "HSE06", "wavelength": 589, "thickness": 500}}, "method": {"name": "an absorption spectrum with spin–orbit coupling, for the crystal as relaxed in r²SCAN+rVV10", "program": "dft"}, "notes": ["The remaining notes are on the crystal's structure and ground state.", "The ground state's two gaps alone don't show whether spin–orbit coupling has inverted the bands.", "With spin–orbit coupling a gap in r²SCAN+rVV10 is usually too narrow, unless the bands are inverted, so it needn't be nearer the real one than the gap without."], "caution": "The crystal's structure or ground state is in some doubt; see the notes after the results.", "structure": {"cell": {"a": 3.457, "c": 21.459}, "sites": [["W", "2g", 0, 0, 0.3161], ["Mo", "1c", "1/3", "2/3", 0], ["Te", "2h", "1/3", "2/3", 0.2307], ["Te", "2h", "1/3", "2/3", 0.4015], ["Se", "2g", 0, 0, 0.075]], "relaxed_in": "r²SCAN+rVV10", "starting_structure": "a calculated one from the Alexandria database"}, "ground_state": {"method": "r²SCAN+rVV10", "program": "dft", "energy_above_hull_meV_per_atom": 76, "magnetic_order": "none"}, "notes_on_the_results": {"notes": ["With spin–orbit coupling r²SCAN's bands have no gap, against 0.24 eV without it, and a metal's spectrum with the coupling hasn't been set up here.", "The remaining notes are on the crystal's structure and ground state.", "Another structure of this formula, one from the Materials Project in space group P3m1, lies 24 meV per atom below the crystal.", "In r²SCAN+rVV10, a gap as narrow as this crystal's is often half the real one, or less."]}, "run_times": {"this_calculation": ["r²SCAN single point, 2 runs (9 atoms): 7 s (98 k-points) and 11 s (242 k-points) on 4 vCPUs (AMD EPYC).", "r²SCAN single point with band energies, 2 runs (9 atoms, 162 k-points): 13 s (bands at 18 k-points) and 21 s (bands at 80 k-points) on 4 vCPUs (AMD EPYC).", "r²SCAN+SOC single point with band energies (9 atoms, 128 k-points, with a search for the band edges over many further k-points): 16 s on 16 vCPUs (AMD EPYC).", "Together these used 7.7 vCPU-minutes."]}}